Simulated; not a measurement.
{"formula": "Zr2Mn3Ru", "space_group": "P6_3/mmc", "property": "Mössbauer parameters", "of": {"nucleus": "99Ru"}, "method": {"name": "r²SCAN", "program": "dft", "known_error": "In our tests its isomer shifts missed 11 measured ones by 0.06 mm/s on average, of a range of 1.9."}, "notes": ["The parameters are for atoms at rest. Velocities are for the γ ray of 89.4 keV. The coupling is eQVzz, for the excited level's tabulated quadrupole moment Q of +231 mb (Stone, IAEA, INDC(NDS)-0833, 2021).", "The hyperfine field rests on the calculated magnetic order, leaves out its orbital and dipolar parts, which can be as large, and isn't given as a value. In our tests on two oxides, with parallel spins, it was 0.9 and 2.9 times the measured one.", "The isomer shift is against Ru metal, from the density at the nucleus by a straight line that is fitted to the measured shifts of 11 sites. Four of those are complex ions, which we calculated in salts of our own choice. We haven't compared this nucleus's calculated couplings with measured ones.", "The gradients are those of the magnetic state, whose order, uneven filling of the orbitals or slight distortion can give a site a gradient or an asymmetry that the structure's symmetry forbids.", "The remaining notes are on the crystal's structure and ground state.", "A non-collinear magnetic order, of which none was calculated, may be lower.", "r²SCAN can give a metal moments that are too large, or that the real one lacks, and can choose the wrong order.", "r²SCAN's large moments on Mn made several metals' volumes over 5% too large in our tests."], "caution": "The crystal's structure or ground state is in some doubt; see the notes after the results.", "values": {"sites": {"Ru": {"isomer_shift_mm_per_s": 0.12, "quadrupole_coupling_mm_per_s": -0.13, "Vzz_1e21_V_per_m2": -1.62, "asymmetry": 0.09, "Vzz_axis": "at 90° to its shortest bond (to Mn)", "contact_hyperfine_field_T": null}}}, "structure": {"cell": {"a": 5.131, "c": 8.559}, "sites": [["Zr", "4f", "1/3", "2/3", 0.0617], ["Mn", "6h", 0.8316, 0.6632, 0.25], ["Ru", "2a", 0, 0, 0]], "relaxed_in": "r²SCAN", "starting_structure": "a guess, made by putting other elements into another crystal's structure, and relaxing or resizing it with learned potentials"}, "ground_state": {"method": "r²SCAN", "program": "dft", "energy_above_hull_meV_per_atom": 43, "magnetic_order": "antiferromagnetic"}, "notes_on_the_results": {"notes": ["At Ru the calculation gives a contact hyperfine field of size 12.8 T.", "By Löwdin's projections, Ru's d orbitals hold 7.50 electrons, and dxy + dx²−y² − (dxz + dyz)/2 − dz² is +0.01, with z along the axis of Vzz. These counts move charge from anions to cations, so they compare only between sites with like neighbours, and to about 0.03 electron. A positive imbalance makes Vzz more positive, but uneven p orbitals, which aren't counted, often outweigh it.", "The remaining notes are on the crystal's structure and ground state.", "In its magnetic order, a distortion strains the crystal by up to 0.9% and shifts atoms by up to 0.09 Å, which is averaged out in the structure that is given."]}, "run_times": {"this_property": ["r²SCAN single point with electric field gradients, 2 runs (24 atoms, spin-polarised): 82 s (224 k-points) and 2.8 min (480 k-points) on 16 vCPUs (AMD EPYC).", "r²SCAN single point (24 atoms, 300 k-points, spin-polarised): 2.6 min on 16 vCPUs (AMD EPYC).", "Together these used 1.8 vCPU-hours."]}}